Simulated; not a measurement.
{"formula": "Y2CoRhAl4", "space_group": "Amm2", "property": "optical response and colour of a metal", "method": {"name": "r²SCAN", "program": "dft", "known_error": "In our tests on 21 metals, its reflectance near 633 nm missed the measured one by 4 percentage points in the median, but by 19 to 28 in copper, TiN and AuAl₂, and in an earlier test by 38 in VN."}, "notes": ["The spectrum is that of independent particles, without local fields or spin–orbit coupling. The free electrons' damping isn't calculated, but taken as 0.1 eV. The transitions between bands are smeared by 0.1 eV, and their lifetimes, which would smooth peaks and dips, are left out.", "A reflectance is a flat surface's at normal incidence, and the colour is that of its mirror reflection in daylight. They and ε are means over polarisations. The film is free-standing and has that mean ε, and the sunlight is AM1.5G. The sphere is far smaller than the wavelength, and a value for a range is a mean over photon energy.", "The lowest plasmon is taken as the first energy at which ε₁ rises through zero with an ε₂ under 2, or under 5 if that zero is sharp. The strongest peak of energy loss can lie far higher. Over 8 eV ε₁ often grazes zero, so the plasmon can be many eV wide, and another zero could have counted. Its energy hasn't been tested against measurement.", "The remaining notes are on the crystal's structure and ground state.", "r²SCAN puts the magnetic metals Cr, Fe and Co too low in energy beside many of their compounds, so one that has been made can seem unstable, most of all where that element is among its competing phases."], "structure": {"cell": {"a": 7.064, "b": 4.085, "c": 10.127}, "sites": [["Y", "2a", 0, 0, 0], ["Y", "2b", 0.5, 0, 0.1204], ["Co", "2a", 0, 0, 0.2739], ["Rh", "2b", 0.5, 0, 0.8442], ["Al", "4c", 0.186, 0, 0.7197], ["Al", "4c", 0.2966, 0, 0.3963]], "relaxed_in": "r²SCAN", "starting_structure": "a calculated one from the Open Quantum Materials Database"}, "values": {"unscreened_plasma_energy_of_free_electrons_eV": 3.55, "least_unscreened_plasma_energy_over_polarisations_eV": 3.11, "polarisation_of_plasmon_and_onset": "along b", "lowest_plasmon_eV": 15.04, "interband_onset_eV": null, "reflectance_percent": {"450 nm": 52, "550 nm": 52, "633 nm": 53, "650 nm": 54}, "permittivity_at_633_nm": {"ε1": -0.97, "ε2": 17}, "interband_ε2": {"0.5 eV": 59, "0.75 eV": 40, "1 eV": 28, "1.25 eV": 22, "1.5 eV": 20, "2 eV": 17, "3 eV": 12, "5 eV": 7.6}, "plasmonic_quality_−ε1/ε2_at_633_nm": 0.06, "colour_CIELAB": {"L*": 77, "a*": 1, "b*": -1, "C*": 1}, "sunlight_absorbed_by_an_opaque_piece_percent": 43, "daylight_through_a_10_nm_film_percent": 27, "width_of_hyperbolic_range_eV": 0.0, "absorption_of_a_small_sphere_in_water_um2_per_um3": {"400 to 700 nm": 17, "700 to 1350 nm": 6.1}, "mean_interband_ε2_from_800_to_2500_nm": 31}, "ground_state": {"method": "r²SCAN", "program": "dft", "energy_above_hull_meV_per_atom": 33, "magnetic_order": "none"}, "notes_on_the_results": {"notes": ["The free electrons' plasma energy is 3.55 eV (3.2 along a, 4.2 along b and 3.1 along c). The plasmon is given for light polarised along b, where the crystal conducts best. That polarisation's ε₁ first rises through zero at 3.53 eV, but with an ε₂ of 7.2 that is too damped to count as a plasmon. The lowest zero that is sharp, or has little loss, is the plasmon at 15.04 eV.", "For light polarised along b, the ε₂ of the transitions between bands is already over 1 at 0.3 eV, the lowest energy that is looked at, so no onset is given. A clear window, in which it stays under 1 just above the plasmon, is looked for only where the plasmon lies under 5 eV.", "At 633 nm, by axis, ε is −1.2 + 15i along a, −5.3 + 16i along b and 3.5 + 20i along c. Depending on the polarisation, it reflects 51% along a, 57% along b and 51% along c, a contrast of 7 points by the unrounded values.", "The absorption of a small sphere of it in water has no strong, clear peak between 0.5 and 5 eV, but rises to 59 μm² per μm³ by 5 eV. The sphere's plasmon needs ε₁ near −3.5 and a small ε₂.", "From 3.54 eV to 5.38 eV, ε₁ is negative for one polarisation and positive for another, and that is the widest of several such stretches. But to count as hyperbolic it has to be larger in size than ε₂ in both, and no such range is 0.05 eV wide. Within that stretch it comes nearest at 4.06 eV, where ε is −1.4 + 7.9i along a, 1.2 + 7.2i along b and −1.0 + 8.7i along c."]}, "run_times": {"this_property": ["r²SCAN single point with independent-particle optics (8 atoms, 480 k-points, 240-point k-mesh for the optics, 100 bands, k·p interpolation between the k-points): 84 s on 4 vCPUs (AMD EPYC)."]}}